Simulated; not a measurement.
{"formula": "BaAl2O4", "space_group": "P6_322", "property": "lattice thermal conductivity", "of": {"temperature_K": 300}, "method": {"name": "harmonic phonons by finite displacements in r²SCAN", "program": "Our DFT code for the forces and phonopy 4.13 for the interpolation, with our own scripts for the force constants and sums", "known_error": "In our tests of r²SCAN, 11 of 136 crystals with a measured structure had an imaginary mode, and in 7 crystals whose lowest mode was at 20i to 73i cm⁻¹, VASP's lay within 9 cm⁻¹ of it."}, "notes": ["The remaining notes are on the crystal's structure and ground state.", "The gap in r²SCAN is typically 20 to 30% too narrow, by our tests."], "structure": {"cell": {"a": 5.204, "c": 8.895}, "sites": [["Ba", "2b", 0, 0, 0.25], ["Al", "4f", "1/3", "2/3", 0.0541], ["O", "2c", "1/3", "2/3", 0.25], ["O", "6g", 0.6464, 0, 0]], "relaxed_in": "r²SCAN", "starting_structure": "a calculated one from the Materials Project"}, "values": {"conductivity_W_per_m_K": null}, "ground_state": {"method": "r²SCAN", "program": "our DFT code", "energy_above_hull_meV_per_atom": 0, "magnetic_order": "none"}, "notes_on_the_results": {"notes": ["No conductivity was calculated, since the Boltzmann equation needs every phonon to be real.", "There are imaginary modes at 2 of the 4 wavevectors that were calculated. The lowest calculated mode is 62i cm⁻¹ at M. It has 92% of its kinetic energy on O. O moves furthest. So the crystal would distort at 0 K, unless zero-point motion prevents it. Heat can make such a structure stable, which harmonic phonons can't show. The interpolation between the waves goes down to 79i cm⁻¹, which may be its own error.", "The remaining notes are on the crystal's structure and ground state.", "The crystal's relaxation began in space group C2 with 14 atoms in the primitive cell, and ended within 0.03 Å of the higher symmetry of space group P6_322."]}, "run_times": {"this_property": ["Our DFT code, r²SCAN single point (14 atoms, 144 k-points): 16 s on 4 vCPUs (AMD EPYC).", "Our DFT code, r²SCAN single point, 37 runs: from 9 s (14 atoms, 144 k-points) to 24 s (28 atoms, 72 k-points) on 16 vCPUs, summing to 11 min.", "Our DFT code, r²SCAN DFPT permittivity and Born charges with their ground state (14 atoms, 50 k-points, further k-points of its own for the field's response): 9 s on 16 vCPUs (AMD EPYC).", "phonopy, phonon spectrum and thermal properties from given force constants (14 atoms): 5 s on 4 vCPUs (Intel Xeon).", "phonopy, phonon density of states from given force constants (14 atoms): 2 s on 4 vCPUs (Intel Xeon).", "Together these used 2.9 vCPU-hours."]}}